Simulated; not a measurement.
{"formula": "V12Zn3Ga", "space_group": "Pmmm", "property": "Bader charges", "method": {"name": "r²SCAN, with Bader's analysis of the density", "program": "our DFT code", "known_error": "In our tests on over 100 crystals, our DFT code's and VASP's mean charges of an element differed by 0.01 e in the median, and by about 0.3 e at most, in perchlorates, where our DFT code's match a calculation with all the electrons."}, "notes": ["A Bader charge is not an oxidation state: in a salt it's usually smaller, and in an alloy it also counts how the atoms share the space.", "Our own script averages the atoms' charges, and gives any maximum of the density on a bond between two like atoms of a non-metal or metalloid to those atoms.", "Electrons between the atoms, as in an electride, count as an atom's unless the density has a maximum there.", "The remaining notes are on the crystal's structure and ground state.", "r²SCAN can give a metal moments that are too large, or that the real one lacks, and can choose the wrong order."], "caution": "The crystal's structure or ground state is in some doubt; see the notes after the results.", "values": {"mean_charges_e": {"V": 0.37, "Zn": -1.09, "Ga": -1.2}, "mean_basin_volumes_Å3": {"V": 12.7, "Zn": 16.4, "Ga": 17.6}}, "structure": {"cell": {"a": 4.761, "b": 4.803, "c": 9.582}, "sites": [["V", "2m", 0, 0.2515, 0], ["V", "2n", 0, 0.2504, 0.5], ["V", "2s", 0.5, 0, 0.1245], ["V", "2s", 0.5, 0, 0.3729], ["V", "4x", 0.2514, 0.5, 0.2498], ["Zn", "1f", 0.5, 0.5, 0], ["Zn", "2q", 0, 0, 0.2502], ["Ga", "1h", 0.5, 0.5, 0.5]], "relaxed_in": "r²SCAN", "starting_structure": "a calculated one from the Alexandria database"}, "ground_state": {"method": "r²SCAN", "program": "our DFT code", "energy_above_hull_meV_per_atom": 32, "magnetic_order": "antiferromagnetic"}, "notes_on_the_results": {"notes": ["The remaining notes are on the crystal's structure and ground state.", "In its magnetic order, a distortion shifts atoms by up to 0.09 Å, which is averaged out in the structure that is given."]}, "run_times": {"this_property": ["Our DFT code, r²SCAN single point with Bader charges (16 atoms, 448 k-points, spin-polarised): 2.8 min on 16 vCPUs (AMD EPYC)."]}}